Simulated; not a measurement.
{"formula": "Ni", "space_group": "P6_3/mmc", "property": "shifts of the vibrations at Γ with pressure", "method": {"name": "harmonic modes at Γ, from force constants by displacements in r²SCAN, in cells with 2% less and more volume, with the shape and atoms relaxed, in the same magnetic order", "program": "The DFT code, with our own scripts for the modes and their slopes", "known_error": "In our only test on a metal, Sb, the slope was nearly twice the measured one, while in 14 insulators without moments, half of 62 measured slopes, all under 10 cm⁻¹ per GPa, were met within 0.4."}, "notes": ["A Grüneisen parameter is −d ln ν/d ln V, and a slope is that times the frequency over the bulk modulus, both at zero pressure and 0 K.", "In our tests, two codes' Grüneisen parameters differed by up to 0.15 for lines above 170 cm⁻¹, and mostly by up to 0.4 for those from 90 to 150, and none under 90 was compared. For a line near 90 cm⁻¹ that pressure softens fast, they were −5.9 and −4.4.", "In our tests on 20 non-magnetic metals in r²SCAN, 1.5 times the k-points along each axis changed the highest line's Grüneisen parameter by 3% or less in 18, and by 10 and 14% in the other two.", "The k-points can move a metal's low modes far: in our tests a denser mesh raised one by half in one metal, and made a large imaginary one real in another.", "The remaining notes are on the crystal's structure and ground state.", "A real form can lie above another if it is made at high pressure or temperature. DFT can also misrank two forms, as r²SCAN puts rutile above anatase, and hcp Co above bcc.", "r²SCAN can give a metal moments that are too large, or that the real one lacks, and can choose the wrong order."], "structure": {"cell": {"a": 2.446, "c": 4.071}, "sites": [["Ni", "2c", "1/3", "2/3", 0.25]], "relaxed_in": "r²SCAN", "starting_structure": "a calculated one from the Materials Project"}, "values": {"highest_mode_slope_cm-1_per_GPa": 3.1, "highest_mode_gruneisen_parameter": 2.26, "least_gruneisen_parameter_of_modes_from_50_cm-1": 0.6, "modes": [{"frequency_cm-1": 110, "symmetry": "E2g", "allowed_in": "Raman", "gruneisen_parameter": 0.6, "slope_cm-1_per_GPa": 0.3}, {"frequency_cm-1": 290, "symmetry": "B1g", "allowed_in": "neither Raman nor infrared", "gruneisen_parameter": 2.26, "slope_cm-1_per_GPa": 3.1}], "bulk_modulus_GPa": 213, "percent_change_of_axes_for_1_percent_of_volume": {"a": 0.31, "c": 0.38}}, "measured": ["Measured on Ni (Fm-3m): bulk modulus 190 GPa (polycrystal, 300 K).", "Measured on Ni (phase not stated): bulk modulus 187.5 GPa (4 K, cubic, from single-crystal elastic constants).", "Measured on Ni (fcc, Fm-3m): bulk modulus 188 GPa (0 K)."], "ground_state": {"method": "r²SCAN", "program": "dft", "energy_above_hull_meV_per_atom": 47, "magnetic_order": "ferromagnetic"}, "notes_on_the_results": {"notes": ["A separate calculation of its harmonic spectrum, by frozen waves, found no imaginary mode at its own wavevectors.", "The remaining notes are on the crystal's structure and ground state.", "The crystal lies 47 meV per atom above another structure of this formula, a measured one (COD 9013024) in space group Fm-3m."]}, "run_times": {"this_property": ["r²SCAN relaxation in a fixed cell, 7 runs (2 atoms, 11,664 k-points, spin-polarised, 1 step): 8 to 13 s each on 16 vCPUs (AMD EPYC), summing to 69 s.", "r²SCAN finite-difference Γ-point phonons with their ground state, 3 runs (2 atoms, 11,664 k-points, spin-polarised): 63 to 71 s each on 16 vCPUs (AMD EPYC), summing to 3.4 min.", "Together these used 72 vCPU-minutes."]}}